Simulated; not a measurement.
{"series": "The ions of TiF2X2, in the gas", "what_changes": "the ligand X", "about": "These values are gathered from the members' own records, and the series may have further members that aren't given here. A pair of members is compared in the methods that have both. The methods disagree on it if two put it in opposite orders, each by more than any stated margin, and it's otherwise too close to tell if one is within that margin. Signs are counted likewise. A percentage is null where the mean size is within the margin. Agreement between methods doesn't show that they're right.", "quantities": [{"quantity": "the vertical ionisation energy, in eV", "methods_and_checks": ["Single points in PySCF, in a triple-zeta basis with diffuse functions (quadruple zeta for CCSD(T)), on ωB97X-D3(BJ) structures, with a shared spin–orbit shift and, unless the value is vertical, zero-point energy. A member may never have been made. The check that follows covers only the members that are marked as within it. On 24 measured vertical ionisation energies of transition metals' compounds (d⁰ and d¹⁰ halides and oxides, metallocenes and two carbonyls), ωB97M-V is off by a mean of 0.22 eV (2.3%), which passes the limit of 5% that was set beforehand, as do its trends."], "members": [{"member": "TiH2F2 (X = H)", "ωB97M-V": 12.08, "PBE0-D3(BJ)": 11.86, "r²SCAN-D4": 11.68, "B2GP-PLYP-D3(BJ)": 11.97, "CCSD(T)": 11.96}, {"member": "TiF2Cl2 (X = Cl)", "note": "It's within the check.", "ωB97M-V": 12.25, "PBE0-D3(BJ)": 11.98, "r²SCAN-D4": 11.81, "B2GP-PLYP-D3(BJ)": 12.19, "CCSD(T)": 12.27}, {"member": "TiF2(NMe2)2 (X = NMe2, dimethylamido)", "ωB97M-V": 8.46, "PBE0-D3(BJ)": 8.32, "r²SCAN-D4": 8.17, "B2GP-PLYP-D3(BJ)": 8.44}, {"member": "TiF2(OH)2 (X = OH, hydroxo)", "ωB97M-V": 12.52, "PBE0-D3(BJ)": 12.22, "r²SCAN-D4": 11.9, "B2GP-PLYP-D3(BJ)": 12.52, "CCSD(T)": 12.58}], "agreement": {"margin": 0.05, "all methods": {"on_each_member's_sign": {"agree": 4, "disagree": 0}, "on_each_pair's_order": {"agree": 6, "disagree": 0}}, "PBE0-D3(BJ) against ωB97M-V": {"on_each_member's_sign": {"agree": 4, "disagree": 0}, "on_each_pair's_order": {"agree": 6, "disagree": 0}, "mean_difference": -0.232, "mean_absolute_difference_as_percent_of_the_mean_size": 2.1, "mean_absolute_difference_in_changes_between_members_as_percent_of_their_mean_size": 4.3}, "r²SCAN-D4 against ωB97M-V": {"on_each_member's_sign": {"agree": 4, "disagree": 0}, "on_each_pair's_order": {"agree": 6, "disagree": 0}, "mean_difference": -0.438, "mean_absolute_difference_as_percent_of_the_mean_size": 3.9, "mean_absolute_difference_in_changes_between_members_as_percent_of_their_mean_size": 8.3}, "B2GP-PLYP-D3(BJ) against ωB97M-V": {"on_each_member's_sign": {"agree": 4, "disagree": 0}, "on_each_pair's_order": {"agree": 6, "disagree": 0}, "mean_difference": -0.0475, "mean_absolute_difference_as_percent_of_the_mean_size": 0.4, "mean_absolute_difference_in_changes_between_members_as_percent_of_their_mean_size": 3.0}, "CCSD(T) against ωB97M-V": {"on_each_member's_sign": {"agree": 3, "disagree": 0}, "on_each_pair's_order": {"agree": 3, "disagree": 0}, "mean_difference": -0.0133, "mean_absolute_difference_as_percent_of_the_mean_size": 0.5, "mean_absolute_difference_in_changes_between_members_as_percent_of_their_mean_size": 40.9}}}, {"quantity": "the adiabatic ionisation energy, in eV", "methods_and_checks": ["Single points in PySCF, in a triple-zeta basis with diffuse functions (quadruple zeta for CCSD(T)), on ωB97X-D3(BJ) structures, with a shared spin–orbit shift and, unless the value is vertical, zero-point energy. A member may never have been made. Each ion has the lowest form that any start reached. Other isomers weren't searched for, and may lie lower. The check that follows covers only the members that are marked as within it. On 23 measured adiabatic ionisation energies of transition metals' compounds (small oxides, carbonyls, Cp compounds and three monofluorides), ωB97M-V is off by a mean of 0.22 eV (2.9%), which passes the limit of 5% that was set beforehand, as do its trends."], "members": [{"member": "TiH2F2 (X = H)", "note": "TiH2F2⁺ has 1 new H–H contact at a bonding distance (0.77 Å). So this value isn't comparable with an intact ion's.", "ωB97M-V": 8.06, "PBE0-D3(BJ)": 8.04, "r²SCAN-D4": 8.23, "B2GP-PLYP-D3(BJ)": 8.03, "CCSD(T)": 8.18}, {"member": "TiF2Cl2 (X = Cl)", "ωB97M-V": 11.59, "PBE0-D3(BJ)": 11.43, "r²SCAN-D4": 11.4, "B2GP-PLYP-D3(BJ)": 11.61, "CCSD(T)": 11.7}, {"member": "TiF2(NMe2)2 (X = NMe2, dimethylamido)", "note": "In the reference determinant of B2GP-PLYP-D3(BJ), TiF2(NMe2)2⁺ is a mixture of spins (⟨S²⟩ is 1.07, against 0.75 for a pure doublet), which makes B2GP-PLYP-D3(BJ) less sure.", "ωB97M-V": 7.7, "PBE0-D3(BJ)": 7.5, "r²SCAN-D4": 7.37, "B2GP-PLYP-D3(BJ)": 7.95}, {"member": "TiF2(OH)2 (X = OH, hydroxo)", "ωB97M-V": 11.42, "PBE0-D3(BJ)": 11.32, "r²SCAN-D4": 11.26, "B2GP-PLYP-D3(BJ)": 11.42, "CCSD(T)": 11.49}], "agreement": {"margin": 0.05, "all methods": {"on_each_member's_sign": {"agree": 4, "disagree": 0}, "on_each_pair's_order": {"agree": 6, "disagree": 0}}, "PBE0-D3(BJ) against ωB97M-V": {"on_each_member's_sign": {"agree": 4, "disagree": 0}, "on_each_pair's_order": {"agree": 6, "disagree": 0}, "mean_difference": -0.12, "mean_absolute_difference_as_percent_of_the_mean_size": 1.2, "mean_absolute_difference_in_changes_between_members_as_percent_of_their_mean_size": 4.0}, "r²SCAN-D4 against ωB97M-V": {"on_each_member's_sign": {"agree": 4, "disagree": 0}, "on_each_pair's_order": {"agree": 6, "disagree": 0}, "mean_difference": -0.127, "mean_absolute_difference_as_percent_of_the_mean_size": 2.2, "mean_absolute_difference_in_changes_between_members_as_percent_of_their_mean_size": 10.2}, "B2GP-PLYP-D3(BJ) against ωB97M-V": {"on_each_member's_sign": {"agree": 4, "disagree": 0}, "on_each_pair's_order": {"agree": 6, "disagree": 0}, "mean_difference": 0.06, "mean_absolute_difference_as_percent_of_the_mean_size": 0.8, "mean_absolute_difference_in_changes_between_members_as_percent_of_their_mean_size": 5.7}, "CCSD(T) against ωB97M-V": {"on_each_member's_sign": {"agree": 3, "disagree": 0}, "on_each_pair's_order": {"agree": 3, "disagree": 0}, "mean_difference": 0.1, "mean_absolute_difference_as_percent_of_the_mean_size": 1.0, "mean_absolute_difference_in_changes_between_members_as_percent_of_their_mean_size": 1.4}}}, {"quantity": "the adiabatic electron affinity, in eV", "methods_and_checks": ["Single points in PySCF, in a triple-zeta basis with diffuse functions (quadruple zeta for CCSD(T)), on ωB97X-D3(BJ) structures, with a shared spin–orbit shift and, unless the value is vertical, zero-point energy. A member may never have been made. Each ion has the lowest form that any start reached. Other isomers weren't searched for, and may lie lower. The check that follows covers only the members that are marked as within it. On 36 measured adiabatic electron affinities of transition metals' compounds (mostly oxides and carbonyls, with only two halides), ωB97M-V is off by a mean of 0.20 eV (9.8%), which passes the limit of 12% that was set beforehand, as do its trends."], "members": [{"member": "TiH2F2 (X = H)", "ωB97M-V": 1.83, "PBE0-D3(BJ)": 1.74, "r²SCAN-D4": 1.5, "B2GP-PLYP-D3(BJ)": 1.7, "CCSD(T)": 1.74}, {"member": "TiF2Cl2 (X = Cl)", "ωB97M-V": 2.67, "PBE0-D3(BJ)": 2.42, "r²SCAN-D4": 2.0, "B2GP-PLYP-D3(BJ)": 2.39, "CCSD(T)": 2.43}, {"member": "TiF2(NMe2)2 (X = NMe2, dimethylamido)", "ωB97M-V": 0.92, "PBE0-D3(BJ)": 0.74, "r²SCAN-D4": 0.41, "B2GP-PLYP-D3(BJ)": 0.6}, {"member": "TiF2(OH)2 (X = OH, hydroxo)", "ωB97M-V": 1.05, "PBE0-D3(BJ)": 0.87, "r²SCAN-D4": 0.54, "B2GP-PLYP-D3(BJ)": 0.89, "CCSD(T)": 0.92}], "agreement": {"margin": 0.05, "all methods": {"on_each_member's_sign": {"agree": 4, "disagree": 0}, "on_each_pair's_order": {"agree": 6, "disagree": 0}}, "PBE0-D3(BJ) against ωB97M-V": {"on_each_member's_sign": {"agree": 4, "disagree": 0}, "on_each_pair's_order": {"agree": 6, "disagree": 0}, "mean_difference": -0.175, "mean_absolute_difference_as_percent_of_the_mean_size": 10.8, "mean_absolute_difference_in_changes_between_members_as_percent_of_their_mean_size": 8.0}, "r²SCAN-D4 against ωB97M-V": {"on_each_member's_sign": {"agree": 4, "disagree": 0}, "on_each_pair's_order": {"agree": 6, "disagree": 0}, "mean_difference": -0.505, "mean_absolute_difference_as_percent_of_the_mean_size": 31.2, "mean_absolute_difference_in_changes_between_members_as_percent_of_their_mean_size": 16.9}, "B2GP-PLYP-D3(BJ) against ωB97M-V": {"on_each_member's_sign": {"agree": 4, "disagree": 0}, "on_each_pair's_order": {"agree": 6, "disagree": 0}, "mean_difference": -0.223, "mean_absolute_difference_as_percent_of_the_mean_size": 13.8, "mean_absolute_difference_in_changes_between_members_as_percent_of_their_mean_size": 11.4}, "CCSD(T) against ωB97M-V": {"on_each_member's_sign": {"agree": 3, "disagree": 0}, "on_each_pair's_order": {"agree": 3, "disagree": 0}, "mean_difference": -0.153, "mean_absolute_difference_as_percent_of_the_mean_size": 8.3, "mean_absolute_difference_in_changes_between_members_as_percent_of_their_mean_size": 9.3}}}, {"quantity": "the peak of the total cross section for ionisation by electrons, in Å²", "methods_and_checks": ["The binary-encounter-Bethe (BEB) model, on PySCF's Hartree–Fock orbitals with its threshold moved to DFT's ionisation energy, or on G₀W₀'s levels from ωB97X-D3(BJ). Both have core potentials beyond Ne. On 1 measured peak cross section of a transition metal's compound, BEB on Hartree–Fock's levels is off by 0.30 Å² (2.0%), but that is too few to judge."], "members": [{"member": "TiH2F2 (X = H)", "BEB on Hartree–Fock's levels": 5.65, "BEB on G₀W₀'s levels": 6.57}, {"member": "TiF2Cl2 (X = Cl)", "BEB on Hartree–Fock's levels": 10.0, "BEB on G₀W₀'s levels": 11.7}, {"member": "TiF2(NMe2)2 (X = NMe2, dimethylamido)", "BEB on Hartree–Fock's levels": 19.3, "BEB on G₀W₀'s levels": 22.5}, {"member": "TiF2(OH)2 (X = OH, hydroxo)", "BEB on Hartree–Fock's levels": 8.18, "BEB on G₀W₀'s levels": 9.65}], "agreement": {"BEB on G₀W₀'s levels against BEB on Hartree–Fock's levels": {"on_each_member's_sign": {"agree": 4, "disagree": 0}, "on_each_pair's_order": {"agree": 6, "disagree": 0}, "mean_difference": 1.82, "mean_absolute_difference_as_percent_of_the_mean_size": 16.9, "mean_absolute_difference_in_changes_between_members_as_percent_of_their_mean_size": 16.5}}}, {"quantity": "the mean static electronic polarisability, in Å³", "methods_and_checks": ["ωB97M-V without its VV10 term, in PySCF, with all electrons in x2c-TZVPPall and diffuse functions. The polarisability is the electronic part alone, from the dipole in small static fields. The check that follows covers only the members that are marked as within it. On 16 measured polarisabilities (of hydrides, halides, three metallocenes and OsO4), ωB97M-V is off by a mean of 0.31 Å³ (3.6%), which passes the limit of 6% that was set beforehand, as do its trends."], "members": [{"member": "TiH2F2 (X = H)", "ωB97M-V": 5.83}, {"member": "TiF2Cl2 (X = Cl)", "ωB97M-V": 9.36}, {"member": "TiF2(NMe2)2 (X = NMe2, dimethylamido)", "ωB97M-V": 16.0}, {"member": "TiF2(OH)2 (X = OH, hydroxo)", "ωB97M-V": 6.41}]}]}